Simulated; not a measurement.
{"formula": "RbLi2ScCl6", "space_group": "R-3", "property": "relaxed structure and formation energy", "method": {"name": "r²SCAN+rVV10", "program": "dft"}, "notes": ["A learned potential took the relaxation's first steps, and DFT finished it. No distortion of lower symmetry was looked for, except any that an order of spins or orbitals brings, so the crystal may be unstable against one.", "The hull is built from a list of measured and predicted phases of these elements, in the same method. Most of those were relaxed by a learned potential and then loosely by DFT, which in a few left the potential's cell as it was.", "In our tests the cohesive energies of 22 transition metals missed by 0.4 eV per atom on average, and a compound carries its elements' errors in proportion.", "The formation energy is relative to bcc Rb, bcc Li, hcp Sc (ferromagnetic in r²SCAN+rVV10, unlike the real metal; the moments lower that metal by about 40 meV per Sc atom) and Cl₂ molecules.", "Our list of phases has no other structure of this formula, so none was compared.", "The gap of a halide in r²SCAN+rVV10 is typically 25 to 35% too narrow, by our tests."], "values": {"formation_energy_eV_per_atom": -2.33, "energy_above_hull_meV_per_atom": 23, "cohesive_energy_eV_per_atom": 3.95, "band_gap_eV": 4.54, "gap_is_direct": false, "least_direct_gap_eV": 4.61, "density_g_per_cm3": 2.21, "volume_Å3_per_atom": 26.81, "magnetic_order": "none", "dimensions_of_bonding": 3, "is_polar": false, "nearest_neighbours_Å": {"Sc–Cl": 2.49, "Li–Cl": 2.51, "Rb–Cl": 3.26}, "neighbours": {"Rb": "6 Cl at 3.26 Å", "Li": "6 Cl (3 at 2.51 and 3 at 2.61 Å) [LiCl₆ octahedron, angles 86 to 95°]", "Sc": "6 Cl at 2.49 Å [ScCl₆ octahedron]", "Cl": "1 Sc at 2.49 Å, 2 Li at 2.51 and 2.61 Å and 1 Rb at 3.26 Å"}, "shortest_distances_of_other_pairs_Å": {"Li–Sc": 3.66, "Li–Li": 3.66, "Rb–Li": 3.94}, "lowest_mixture_of_other_formulas": [{"formula": "Rb2LiScCl6", "space_group": "Fm-3m", "share_of_atoms": 0.5, "formation_energy_eV_per_atom": -2.426, "structure_is_from": "the Materials Project"}, {"formula": "LiCl", "space_group": "Fm-3m", "share_of_atoms": 0.3, "formation_energy_eV_per_atom": -2.126, "structure_is_from": "the Materials Project"}, {"formula": "ScCl3", "space_group": "R-3", "share_of_atoms": 0.2, "formation_energy_eV_per_atom": -2.51, "structure_is_from": "the Materials Project"}], "energy_above_that_mixture_meV_per_atom": 23}, "structure": {"cell": {"a": 6.336, "c": 23.138}, "sites": [["Rb", "3a", 0, 0, 0], ["Li", "6c", 0, 0, 0.1702], ["Sc", "3b", 0, 0, 0.5], ["Cl", "18f", -0.0015, 0.324, 0.5605]], "relaxed_in": "r²SCAN+rVV10", "before_relaxation": {"source": "a calculated one from the Alexandria database", "space_group": "R-3", "cell": {"a": 6.435, "c": 23.645}, "sites": [["Rb", "3a", 0, 0, 0], ["Li", "6c", 0, 0, 0.1712], ["Sc", "3b", 0, 0, 0.5], ["Cl", "18f", 0.0003, 0.3224, 0.5596]]}}, "notes_on_the_results": {"notes": ["Through its 6 Cl, Li shares edges with 3 Li and 3 Sc. Through its 6 Cl, Sc shares edges with 6 Li. That count leaves out Rb.", "No moments survive from a start with parallel spins.", "The band gap is indirect, from Γ to the zone-boundary point k = (0, 0.5, 1). The least direct gap lies at Γ. Here k is in the reciprocal axes of the conventional cell."], "on_the_method": {"known_error": "On compounds with a large volume per atom in our tests, it missed measured formation enthalpies by 0.06 eV per atom and volumes by 1.7% on average. Its competing phases and elements may have used any of our builds. Put on one zero, their energies agreed within 0.13 meV per atom in nine of ten, but about one magnetic run in fifty ended in another state."}}, "run_times": {"relaxation_and_ground_state": ["The learned potential PET-MAD, first guess at the structure, which DFT may not use (10 atoms): 11 s on 4 vCPUs (AMD EPYC).", "r²SCAN+rVV10 single point, 2 runs (10 atoms): 14 s (36 k-points, spin-polarised) and 14 s (196 k-points) on 4 vCPUs (Intel Xeon).", "r²SCAN+rVV10 relaxation (10 atoms, 36 k-points, 5 steps): 15 s on 4 vCPUs (Intel Xeon).", "r²SCAN+rVV10 single point with band energies (10 atoms, 49 k-points, bands at 51 k-points): 8 s on 16 vCPUs (Intel Xeon).", "r²SCAN+rVV10 single point with band energies (10 atoms, 49 k-points, bands at 25 k-points): 16 s on 4 vCPUs (Intel Xeon).", "Together these used 6.8 vCPU-minutes."]}}